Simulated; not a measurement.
{"material": "amorphous SiO₂/largely crystalline HfO₂ with an oxide layer of 50% Dy and 50% La, at 3.6×10¹⁴ cations/cm²", "family": "thinner and thicker dipole layers between amorphous silica and largely crystalline hafnia", "design": {"dopant": "La", "codopant": "Dy", "share": 50, "cations": 4}, "added_cations_1e14_per_cm2": {"Dy": 1.81, "La": 1.81}, "method": "Learned potentials made this structure. NEP89 quenched the two films, and PET-MAD relaxed them, and then, with every mass set to 25 u, melted the middle of the stack at 5000 K, held it at 3200 K for 4.5 ps, cooled it to 1400 K in 9 ps and then to 100 K, and relaxed it. r²SCAN in our DFT code at 500 eV (PAW, Γ point, dipole correction) then relaxed it for up to 12 steps, towards 0.12 eV/Å. Atoms tagged 0 stayed where the potentials put them, and those tagged 2 moved as one body. The undoped stacks' and crystalline oxides' values were calculated beforehand in our DFT code, with the same PAW files. A threshold shift is the vacuum step of a blank, which is the same stack with a layer of HfO₂, less this stack's. The learned potential is poor for open 4f shells, so it melted Y in place of Dy, and only the DFT relaxation tells the two apart. There Dy is trivalent, with its 4f electrons held in the core, so their levels are left out of the gap. The blank's layer has as many cations as this one. What HSE06 adds to the blank is taken from a blank with eight. No cell was tested for whether bonds still join the silica to the hafnia.", "check_against_measurements": "At this dose the method failed its check. With La, Al and Y, mean shifts from the blank were 0.165 V off, where predicting no shift gives 0.166, though the three came out in the measured order. From the stack with no layer, which wasn't the check's zero, they were 0.05 V off. The measured values were interpolated or scaled from other doses, and the other elements and quantities are unchecked at this one. Measured with Dy alone, in other stacks: about −0.25 V from a 1 nm cap, of which an unknown share reached the interface (Van Elshocht et al., Journal of Vacuum Science and Technology B 27, 209, 2009). Measured with La alone, in other stacks: −55 mV for each 10¹⁴/cm² (Suarez-Segovia et al., IEEE Electron Device Letters), and −0.35 V from a cap of unknown dose (Sato et al., VLSI Symposium 2008).", "limits": "There is no silicon channel, gate metal or fixed charge, and the layer was put at the interface by hand. The potentials have no explicit long-range electrostatics. PET-MAD's energies favour large dipoles more than r²SCAN's do, so it probably exaggerates differences between layers. The slab's free faces can set its gap. The melt's height is fixed by an assumed volume for each oxide, which the added thickness mostly repeats.", "note": "This is one small glass. Its step scatters from glass to glass by 0.6 to 1.2 V, depending on the layer, so only the mean of many is a prediction. A state's shares are as our DFT code divides it among the atoms, and another division would give other shares.", "caution": "Some of these results are doubtful; see the notes after them.", "zero_of_the_shifts": "The blank only adds HfO₂ to HfO₂, which should shift nothing, yet its vacuum step lies 0.21 ± 0.05 V from that of the stack with no layer, for an unknown cause. So the zero of these shifts is unsure by about that much, and those from the blank were mostly more negative than the measured ones.", "threshold_shift_of_all_cells_V": {"mean": -0.312, "standard_error": 0.072, "cells": 128, "mean_from_the_stack_with_no_layer": -0.099}, "r2SCAN": {"vacuum_step_hafnia_less_silica_eV": -1.461, "slab_gap_eV": 4.295, "highest_filled_state_shares": {"O": 0.95, "Si": 0.0, "Hf": 0.04, "La": 0.0, "Dy": 0.0}, "lowest_empty_state_shares": {"O": 0.39, "Si": 0.0, "Hf": 0.61, "La": 0.0, "Dy": 0.0}, "threshold_shift_V": 0.039, "largest_force_left_eV_per_angstrom": 0.135, "dopants": {"Dy": {"effective_coordination_number": 5.18, "oxygen_bond_angstrom": 2.262, "share_of_its_oxygens_on_Si": 0.55, "share_of_its_oxygens_on_Hf": 0.64}, "La": {"effective_coordination_number": 5.76, "oxygen_bond_angstrom": 2.448, "share_of_its_oxygens_on_Si": 0.33, "share_of_its_oxygens_on_Hf": 0.83}}, "Si_O_Si_bridges": 42, "oxygens_on_one_Si": 12, "O_O_bonds": 0}, "HSE06_on_that_structure": {"vacuum_step_hafnia_less_silica_eV": -1.582, "slab_gap_eV": 5.35}, "structure_from_the_learned_potentials": {"cell_angstrom": [10.5, 10.5, 28.0], "elements": "O Si Si Si O O O Si O O O O O O O Si O O Si Si O O Si O O Si O O Si O Si O Si O Si O O O Si O O O O O Si Si O O O Si O O O O Si O O Si O O O O O Si O Si O Si Si Si O O O O Hf O O O Hf Hf O Hf O Hf Hf O O Hf O O O O Hf O O O O Hf Hf O O O Hf O O Hf O O O O Hf O Hf Hf O O Hf Hf Hf O O O O O O O O O Hf O O Hf Hf Hf Hf O O O O Hf O O O O La O O O O Dy La O Dy O", "tags": "0001010110010101001110110111000101111000000100001001010101111010110001011212121111122222121211121222222211212221121212112122121111212212112221111111111111", "positions_angstrom": [[7.743, 0.365, 5.824], [9.655, 6.299, 8.443], [7.18, 1.645, 6.699], [8.608, 6.688, 11.302], [1.966, 5.513, 6.026], [2.746, 3.822, 10.019], [10.245, 7.582, 7.658], [1.871, 9.118, 10.599], [0.532, 10.06, 10.798], [6.762, 8.245, 5.63], [7.498, 1.3, 8.277], [9.498, 1.648, 10.577], [8.402, 5.485, 7.793], [6.004, 9.415, 12.699], [0.429, 5.288, 8.365], [8.465, 1.625, 11.831], [3.124, 0.401, 7.051], [3.268, 7.054, 7.789], [7.39, 0.829, 16.767], [2.818, 2.828, 11.296], [7.349, 5.708, 11.123], [9.973, 4.476, 6.073], [5.728, 5.622, 11.311], [5.4, 6.356, 12.704], [5.882, 6.712, 7.617], [0.709, 7.085, 12.525], [8.156, 8.086, 11.993], [7.188, 9.872, 10.314], [1.796, 0.036, 7.921], [5.55, 1.588, 6.5], [4.544, 6.226, 8.375], [1.31, 7.651, 11.104], [3.195, 3.532, 8.467], [9.208, 6.902, 9.837], [1.91, 4.518, 13.763], [7.018, 1.992, 11.167], [2.855, 4.755, 15.087], [1.057, 1.199, 8.815], [6.973, 10.341, 8.826], [4.412, 6.795, 5.491], [4.245, 4.676, 7.993], [9.366, 8.758, 5.639], [4.045, 2.17, 8.576], [5.431, 4.036, 11.548], [7.913, 9.271, 6.219], [8.308, 4.665, 6.395], [7.144, 5.593, 5.592], [2.264, 9.379, 8.966], [2.842, 3.592, 12.76], [2.872, 6.86, 6.211], [5.365, 10.351, 8.468], [4.915, 6.225, 9.997], [7.734, 9.245, 7.868], [3.033, 9.536, 11.612], [6.051, 6.814, 6.006], [1.481, 1.942, 11.33], [7.751, 3.126, 6.369], [7.323, 9.463, 11.855], [0.338, 0.64, 14.96], [5.554, 1.839, 13.294], [0.483, 8.163, 13.715], [1.903, 3.441, 7.455], [9.841, 6.215, 12.229], [0.908, 4.65, 6.932], [1.736, 5.961, 13.1], [5.594, 2.438, 11.8], [0.64, 10.018, 6.95], [0.274, 8.526, 6.458], [4.538, 0.976, 7.618], [0.5, 1.106, 10.347], [1.712, 7.989, 5.821], [8.392, 0.075, 12.47], [6.533, 9.88, 16.982], [2.195, 6.002, 20.688], [9.832, 2.525, 18.35], [10.168, 2.507, 20.482], [0.606, 5.867, 16.697], [2.196, 9.503, 20.691], [4.831, 2.31, 18.368], [4.766, 6.312, 18.378], [8.707, 4.239, 18.669], [9.907, 6.007, 18.375], [0.888, 7.669, 18.824], [3.662, 9.502, 22.088], [6.326, 0.759, 20.987], [7.441, 2.51, 20.689], [4.913, 6.008, 20.504], [6.326, 7.757, 20.987], [9.266, 9.042, 16.596], [4.956, 0.756, 22.461], [4.204, 8.024, 14.755], [7.772, 4.259, 22.505], [10.359, 9.33, 18.309], [5.785, 4.272, 18.514], [3.364, 2.834, 17.053], [7.438, 9.508, 20.692], [3.771, 8.064, 17.951], [3.661, 2.501, 22.089], [8.918, 2.507, 22.069], [10.211, 7.757, 22.436], [7.77, 0.76, 22.504], [10.167, 6.006, 20.482], [3.66, 6.002, 22.086], [4.913, 9.507, 20.505], [5.866, 6.593, 16.745], [2.03, 0.845, 16.522], [2.513, 7.751, 22.505], [0.636, 0.762, 18.798], [2.514, 4.252, 22.504], [4.957, 7.753, 22.462], [1.082, 0.752, 20.97], [6.263, 4.703, 15.179], [5.811, 6.818, 14.608], [1.082, 4.252, 20.967], [8.118, 0.819, 15.322], [2.513, 0.752, 22.509], [7.313, 4.414, 16.937], [8.918, 6.006, 22.069], [1.801, 4.27, 16.928], [8.881, 7.794, 18.688], [10.212, 4.254, 22.437], [3.646, 0.544, 17.971], [10.209, 0.757, 22.437], [4.957, 4.256, 22.463], [6.197, 7.873, 18.878], [4.914, 2.509, 20.506], [8.52, 1.004, 17.953], [1.416, 9.499, 16.892], [4.977, 9.592, 18.406], [3.164, 5.525, 17.647], [2.196, 2.501, 20.691], [7.587, 7.935, 17.104], [1.081, 7.753, 20.967], [8.917, 9.506, 22.069], [9.774, 2.305, 14.854], [7.44, 6.007, 20.69], [0.648, 3.734, 14.351], [8.412, 6.061, 16.898], [7.772, 7.756, 22.503], [6.326, 4.258, 20.988], [10.167, 9.507, 20.482], [6.005, 0.812, 18.993], [8.792, 3.211, 16.371], [0.833, 4.208, 18.786], [4.62, 3.019, 14.902], [0.713, 2.474, 16.77], [4.149, 1.882, 11.236], [3.298, 0.801, 15.025], [8.933, 2.517, 13.062], [9.34, 9.455, 14.472], [2.28, 7.509, 16.145], [6.254, 2.129, 16.81], [4.093, 9.918, 13.384], [7.417, 7.911, 14.972]]}, "structure_after_r2SCAN": {"cell_angstrom": [10.5, 10.5, 28.0], "elements": "O Si Si Si O O O Si O O O O O O O Si O O Si Si O O Si O O Si O O Si O Si O Si O Si O O O Si O O O O O Si Si O O O Si O O O O Si O O Si O O O O O Si O Si O Si Si Si O O O O Hf O O O Hf Hf O Hf O Hf Hf O O Hf O O O O Hf O O O O Hf Hf O O O Hf O O Hf O O O O Hf O Hf Hf O O Hf Hf Hf O O O O O O O O O Hf O O Hf Hf Hf Hf O O O O Hf O O O O La O O O O Dy La O Dy O", "tags": "0001010110010101001110110111000101111000000100001001010101111010110001011212121111122222121211121222222211212221121212112122121111212212112221111111111111", "positions_angstrom": [[7.743, 0.365, 5.824], [9.655, 6.299, 8.443], [7.18, 1.645, 6.699], [8.641, 6.778, 11.33], [1.966, 5.513, 6.026], [2.719, 3.9, 9.972], [10.245, 7.582, 7.658], [1.876, 9.254, 10.592], [0.516, 10.172, 10.824], [6.762, 8.245, 5.63], [7.498, 1.3, 8.277], [9.438, 1.717, 10.452], [8.402, 5.485, 7.793], [6.001, 9.356, 12.746], [0.429, 5.288, 8.365], [8.375, 1.792, 11.675], [3.124, 0.401, 7.051], [3.268, 7.054, 7.789], [7.466, 1.374, 16.555], [2.743, 2.949, 11.266], [7.343, 5.829, 11.238], [9.973, 4.476, 6.073], [5.712, 5.763, 11.352], [5.294, 6.575, 12.664], [5.882, 6.712, 7.617], [0.735, 7.329, 12.493], [8.213, 8.223, 11.931], [7.081, 9.915, 10.331], [1.796, 0.036, 7.921], [5.55, 1.588, 6.5], [4.544, 6.226, 8.375], [1.289, 7.804, 11.033], [3.195, 3.532, 8.467], [9.212, 6.878, 9.845], [1.876, 4.81, 13.556], [6.922, 2.117, 10.991], [2.767, 4.947, 14.901], [1.057, 1.199, 8.815], [6.973, 10.341, 8.826], [4.412, 6.795, 5.491], [4.245, 4.676, 7.993], [9.366, 8.758, 5.639], [4.045, 2.17, 8.576], [5.42, 4.178, 11.684], [7.913, 9.271, 6.219], [8.308, 4.665, 6.395], [7.144, 5.593, 5.592], [2.264, 9.379, 8.966], [2.82, 3.818, 12.638], [2.872, 6.86, 6.211], [5.365, 10.351, 8.468], [4.928, 6.252, 9.987], [7.734, 9.245, 7.868], [3.027, 9.754, 11.572], [6.051, 6.814, 6.006], [1.399, 2.081, 11.305], [7.751, 3.126, 6.369], [7.309, 9.541, 11.863], [0.392, 1.157, 14.708], [5.574, 1.929, 13.215], [0.543, 8.458, 13.638], [1.903, 3.441, 7.455], [9.886, 6.401, 12.28], [0.908, 4.65, 6.932], [1.881, 6.296, 12.982], [5.563, 2.567, 11.737], [0.64, 10.018, 6.95], [0.274, 8.526, 6.458], [4.538, 0.976, 7.618], [0.458, 1.193, 10.321], [1.712, 7.989, 5.821], [8.282, 0.27, 12.392], [6.595, 10.447, 16.755], [2.271, 6.605, 20.447], [9.916, 3.094, 18.095], [10.244, 3.109, 20.241], [0.675, 6.38, 16.487], [2.272, 10.105, 20.45], [4.957, 2.899, 18.146], [4.885, 6.926, 18.093], [8.819, 4.801, 18.442], [9.966, 6.586, 18.144], [0.966, 8.257, 18.569], [3.738, 10.104, 21.848], [6.402, 1.361, 20.746], [7.517, 3.112, 20.448], [4.99, 6.61, 20.264], [6.402, 8.359, 20.746], [9.359, 9.613, 16.404], [5.033, 1.358, 22.22], [4.2, 8.669, 14.594], [7.848, 4.861, 22.264], [10.432, 9.93, 18.09], [5.887, 4.876, 18.268], [3.479, 3.416, 16.895], [7.515, 10.11, 20.451], [3.838, 8.652, 17.769], [3.738, 3.103, 21.848], [8.994, 3.109, 21.828], [10.287, 8.359, 22.195], [7.846, 1.362, 22.263], [10.243, 6.608, 20.241], [3.737, 6.604, 21.846], [4.989, 10.109, 20.264], [5.896, 7.305, 16.413], [2.119, 1.443, 16.35], [2.59, 8.353, 22.264], [0.735, 1.377, 18.554], [2.59, 4.854, 22.264], [5.033, 8.355, 22.221], [1.158, 1.354, 20.729], [6.332, 5.222, 15.032], [5.854, 7.606, 14.308], [1.158, 4.854, 20.726], [8.186, 1.312, 15.117], [2.589, 1.354, 22.269], [7.414, 4.941, 16.689], [8.994, 6.608, 21.828], [1.927, 4.826, 16.812], [8.956, 8.373, 18.473], [10.288, 4.856, 22.196], [3.739, 1.132, 17.76], [10.285, 1.359, 22.196], [5.033, 4.858, 22.222], [6.289, 8.454, 18.634], [4.99, 3.111, 20.265], [8.612, 1.548, 17.735], [1.485, 10.104, 16.685], [5.046, 10.178, 18.174], [3.299, 6.162, 17.294], [2.272, 3.103, 20.45], [7.67, 8.507, 16.871], [1.157, 8.355, 20.726], [8.994, 10.108, 21.828], [9.765, 2.758, 14.596], [7.517, 6.609, 20.449], [0.47, 4.176, 13.873], [8.458, 6.625, 16.694], [7.848, 8.359, 22.263], [6.402, 4.86, 20.747], [10.243, 10.109, 20.241], [6.106, 1.387, 18.759], [8.876, 3.724, 16.151], [0.931, 4.78, 18.599], [4.746, 3.566, 14.658], [0.799, 3.066, 16.499], [4.088, 2.007, 11.242], [3.343, 1.367, 14.839], [8.814, 2.777, 12.828], [9.485, 9.921, 14.299], [2.285, 8.091, 15.971], [6.352, 2.684, 16.58], [4.139, 10.482, 13.226], [7.586, 8.521, 14.765]]}, "notes_on_the_results": {"known_limit": "Where our DFT code holds a lanthanide's 4f shell in the core, it uses pslibrary's PAW files with an added f projector. That projector was set by agreement with VASP, so a repeat in VASP isn't wholly independent. "}, "run_times": ["melt and quench of 2 cells with the learned potential PET-MAD, 64 runs (154 atoms): 1,974 to 5,751 s each on 4 vCPUs (AMD EPYC, Intel Xeon).", "r²SCAN relaxation in our DFT code, 128 runs (154 atoms): 101 to 719 s each on 16 vCPUs (AMD EPYC, Intel Xeon).", "HSE06 single point in our DFT code, 4 runs (154 atoms): 476 to 935 s each on 16 vCPUs (AMD EPYC, Intel Xeon)."]}